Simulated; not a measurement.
{"formula": "Nb2Se9", "space_group": "P-1", "property": "point defect", "of": {"defect": "Nb vacancy", "site": ["Nb", "2i", 0.4109, 0.4022, 0.3626]}, "method": {"name": "HSE06 supercell at one k-point, with the atoms held where r²SCAN+rVV10 left them after a search in PBEsol, and corrected for its size", "program": "VASP 6.6.1, with our DFT code for the band gap and the permittivities, and pydefect 0.10.1 for the correction", "known_error": "This sort of defect wasn't checked systematically, but donors' levels deeper than 0.1 eV were 0.3 eV from measured ones on average, and anion vacancies' 0.5 eV."}, "notes": ["Charges from +3 to −3 were calculated, in a supercell of 66 atoms whose images lie 11.9 Å apart. There, at one mean-value k-point, away from Γ, VASP relaxed 19 defect structures with PBEsol, and then, with r²SCAN+rVV10, the best at each charge that the defect held. A relaxation stops, often at its first step in the second functional, once it is predicted to gain under 4 meV more in the first or 8 meV in the second, and that gain is counted. One that runs out of steps may have up to 50 meV left. The size correction (after Kumagai and Oba) uses a static permittivity of 7 to 22 by axis. Of two sites it is on the one that is lowest at a charge of +1, by 0.00 eV in PBEsol. Its other charges were started only there, and on another site its levels may differ."], "caution": "Some of these results are doubtful; see the notes after them.", "values": {"host_band_gap_eV": 1.48, "stable_charges": [0, -1, -2], "further_charges_may_be_stable": true, "transition_levels": [{"charges": "0/-1", "above_valence_band_eV": 0.75, "below_conduction_band_eV": 0.73}, {"charges": "-1/-2", "above_valence_band_eV": 1.11, "below_conduction_band_eV": 0.37}]}, "structure": {"cell": {"a": 8.213, "b": 8.351, "c": 8.464, "alpha": 98.83, "beta": 94.66, "gamma": 91.96}, "sites": [["Nb", "2i", 0.0838, 0.1375, 0.1023], ["Nb", "2i", 0.4109, 0.4022, 0.3626], ["Se", "2i", 0.0515, 0.5936, 0.7793], ["Se", "2i", 0.0759, 0.8405, 0.1747], ["Se", "2i", 0.1089, 0.2878, 0.4146], ["Se", "2i", 0.1666, 0.0258, 0.8104], ["Se", "2i", 0.2303, 0.4265, 0.0884], ["Se", "2i", 0.311, 0.6824, 0.5046], ["Se", "2i", 0.4046, 0.0954, 0.1913], ["Se", "2i", 0.4646, 0.3039, 0.6445], ["Se", "2i", 0.4734, 0.6889, 0.917]], "relaxed_in": "r²SCAN+rVV10", "starting_structure": "a calculated one from the Materials Project"}, "ground_state": {"method": "r²SCAN+rVV10", "program": "our DFT code", "energy_above_hull_meV_per_atom": 0, "magnetic_order": "none"}, "notes_on_the_results": {"notes": ["VASP then ran HSE06 on five of the defect's structures and on the perfect cell, with the atoms held. Those are the states that were stable in r²SCAN or might become so, and the hybrid hasn't tested any other charge. The valence-band top is the perfect cell's highest level, moved by r²SCAN's step from its k-point to the true top, and the gap of 1.5 eV is HSE06's by our DFT code.", "A charge of +1 isn't counted, since its last carriers are probably the band's own, which only so small a cell holds near the defect.", "As the Fermi level rises through the gap, the defect's charge seems to go from +1 to 0, then −1, then −2. (+1/0) isn't settled, and came out 0.11 eV above the valence-band top and 1.37 eV below the conduction-band bottom. (0/−1) lies 0.75 eV above the valence-band top and 0.73 eV below the conduction-band bottom. (−1/−2) lies 1.11 eV above the valence-band top and 0.37 eV below the conduction-band bottom.", "Counting from the valence-band top, the study from r²SCAN+rVV10's energies, in the same gap, has (0/−1) at 0.70 eV; (−1/−3) at 1.09 eV.", "At a charge of +1, its 8 nearest Se (at first 2.63 to 2.74 Å away) move by up to 0.1 Å outwards and 0.7 Å inwards, and its nearest Nb (at first 2.89 Å away) moves by under 0.05 Å on average. At a charge of 0, with one unpaired electron and 55% of the atoms' spin on four Se, its 8 nearest Se (at first 2.63 to 2.74 Å away) move by up to 0.1 Å outwards and 0.6 Å inwards, and its nearest Nb (at first 2.89 Å away) moves by under 0.05 Å on average. At a charge of −1, its 8 nearest Se (at first 2.63 to 2.74 Å away) move by up to 0.1 Å outwards and 0.8 Å inwards, and its nearest Nb (at first 2.89 Å away) moves by under 0.05 Å on average. At a charge of −2, with one unpaired electron and 64% of the atoms' spin on three Se, its 8 nearest Se (at first 2.63 to 2.74 Å away) move by up to 0.4 Å outwards and 0.9 Å inwards, and its nearest Nb (at first 2.89 Å away) moves by under 0.05 Å on average.", "The study in r²SCAN has these doubts, which the hybrid hasn't tested. Two or more of the vacancy's holes can bond the anions around it in many ways, and the search began from few of those. In our tests on cations' vacancies a wider one lowered some states by over 1 eV, and changed the stable charges of 25 of 38, mostly by adding a positive one low in the gap. So at the charges that hold that many holes the energy may be too high, and a stable charge or a level may be missing or wrong.", "The remaining notes are on the crystal's structure and ground state.", "At its size, the gap in r²SCAN+rVV10 is typically 20 to 40% too narrow, by our tests, and can be under half the real one."]}, "run_times": {"this_property": ["Our DFT code, r²SCAN single point, 2 runs (22 atoms): 9 s (3×3×3 k-mesh) and 18 s (80 k-points) on 16 vCPUs (AMD EPYC).", "Our DFT code, r²SCAN single point with band energies, 4 runs (22 atoms): from 10 s (36 k-points, bands at 4 k-points) to 52 s (48 k-points, bands at 151 k-points) on 16 vCPUs (AMD EPYC), summing to 1.9 min.", "Our DFT code, HSE06 single point with band energies (22 atoms, 24 k-points, bands at 3 k-points): 6.0 min on 32 vCPUs (AMD EPYC).", "Our DFT code, r²SCAN DFPT Γ-point phonons, permittivity and Born charges with their ground state (22 atoms, 48 k-points, further k-points of its own for the field's response): 6.9 min on 16 vCPUs (AMD EPYC).", "pydefect, finite-size charge corrections, 24 runs: 2 to 3 s each on 4 vCPUs, summing to 58 s.", "Its runs, timed or not, include those on the perfect crystal, and the semilocal search for the defect's structures."]}}